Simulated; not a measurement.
{"formula": "RbBH4", "space_group": "F-43m", "property": "the elastic constants, and the bulk, shear and Young's moduli", "method": {"name": "small strains, starting from the crystal as relaxed in LDA", "program": "our DFT code", "run_in": "LDA", "as_run": ["Our DFT code strained the relaxed crystal, in LDA."], "in_general": "The cell is strained slightly along each independent direction, its atoms are relaxed, and the elastic constants are read from the stresses, in the ground state's own method and magnetic order. The moduli are Hill's means for a dense polycrystal at 0 K. They say how a perfect crystal gives at first, and nothing of when it yields or breaks. Our DFT code, VASP or ABINIT gives the forces and stresses, and our own scripts fit the constants to them. Outside our DFT code they also relax the atoms, and they correct VASP's stress for its cutoff.", "caveats": ["At room temperature it is cubic, with its BH₄ ions oriented at random. This is an ordered cubic model, in which they all have the same orientation."]}, "notes": ["Our DFT code strained the relaxed crystal, in LDA."], "caution": "Some of these results are doubtful; see the notes after them.", "structure": {"cell": {"a": 6.668}, "sites": [["Rb", "4a", 0, 0, 0], ["B", "4b", 0.5, 0.5, 0.5], ["H", "16e", 0.3934, 0.3934, 0.3934]], "relaxed_in": "LDA", "starting_structure": "a calculated one from the Materials Project"}, "values": {"bulk_modulus_in_GPa": 19, "shear_modulus_in_GPa": 10, "Young's_modulus_in_GPa": 26}, "notes_on_the_results": {"notes": ["Elastic constants in GPa (atoms relaxed under strains of about 1%): C₁₁ = 48.3, C₁₂ = 4.7, C₄₄ = 5.8.", "A polycrystal, by Hill's mean: bulk modulus 19.3 GPa, shear modulus 10.2 GPa, Young's modulus 26.0 GPa, Poisson's ratio 0.28. The crystal is so anisotropic that the mean is only a rough guide, since Reuss's and Voigt's bounds put the shear modulus between 8.2 and 12.2 GPa."]}, "run_times": {"this_calculation": ["Our DFT code, LDA relaxation in a fixed cell for the elastic constants, 2 runs (6 atoms, 6×6×6 k-mesh, 4 steps): 7 to 8 s each on 4 vCPUs (Intel Xeon)."]}}